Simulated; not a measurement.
{"formula": "Bi3O2(AsO4)2", "space_group": "P-1", "property": "altermagnetism and spin splitting", "method": {"name": "r²SCAN", "program": "dft", "known_error": "Its classing of a given order agreed with a second analysis for all 137 antiferromagnets in our tests, so it is as sure as the calculated order and structure."}, "notes": ["The values leave out spin–orbit coupling.", "The remaining notes are on the crystal's structure and ground state.", "r²SCAN can choose the wrong magnetic order, or give one to a crystal that really has none."], "caution": "The crystal's structure or ground state is in some doubt; see the notes after the results.", "structure": {"cell": {"a": 6.956, "b": 7.224, "c": 9.451, "alpha": 111.63, "beta": 106.48, "gamma": 90.97}, "sites": [["Bi", "2i", 0.1997, 0.333, 0.4008], ["Bi", "2i", 0.2274, 0.1131, 0.9847], ["Bi", "2i", 0.2722, 0.7292, 0.1932], ["As", "2i", 0.237, 0.4647, 0.7938], ["As", "2i", 0.3111, 0.8663, 0.5999], ["O", "2i", 0.0601, 0.4785, 0.6328], ["O", "2i", 0.0977, 0.9432, 0.1076], ["O", "2i", 0.1155, 0.3435, 0.873], ["O", "2i", 0.1223, 0.8939, 0.6803], ["O", "2i", 0.2147, 0.385, 0.1884], ["O", "2i", 0.2626, 0.9273, 0.4372], ["O", "2i", 0.3546, 0.6827, 0.9477], ["O", "2i", 0.3819, 0.6335, 0.5418], ["O", "2i", 0.3963, 0.33, 0.7056], ["O", "2i", 0.4786, 0.0041, 0.2458]], "relaxed_in": "r²SCAN", "starting_structure": "a calculated one from the Alexandria database"}, "values": {"is_altermagnet": false, "largest_spin_moment_within_a_sphere_μB": 0.27}, "ground_state": {"method": "r²SCAN", "program": "dft", "energy_above_hull_meV_per_atom": 59, "magnetic_order": "antiferromagnetic"}, "notes_on_the_results": {"notes": ["In the calculated order, spins are parallel out to 2.52 Å, and opposed in all of the O2–O5 pairs at 3.03 Å and in all at 3.11 Å. An element's sites are numbered as they come in the structure. The real crystal's pattern can be another.", "It isn't an altermagnet, since a translation takes one spin's atoms to the other's, which makes the two spins' bands the same at every k-point. None of the orders that were searched is one.", "The remaining notes are on the crystal's structure and ground state.", "The ground state's band edges weren't searched for again with spin–orbit coupling, so its gap with that may be too wide.", "In r²SCAN, a gap as narrow as this crystal's is often half the real one, or less.", "By the formula's charges, its Bi has a partly filled s shell, so in the real crystal those ions may split into two valences, and have no moments. In our tests the lowest forms of BaBiO₃, SrBiO₃ and BiO₂ had two Bi sites and no moments."]}}